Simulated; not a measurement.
{"material": "Pm-3n V₃Ge(100) on Pm-3m TmMg(100)", "family": "joints between two conductors", "design": {"substrate": "TmMg", "film": "V3Ge", "fit": 1}, "method": "One abrupt interface between two stoichiometric slabs in vacuum, at 0 K, with the film strained to the substrate. Indices are on the axes of each space group's standard setting. Each crystal was relaxed beforehand in r²SCAN+rVV10 in VASP. The learned potential PET-MAD ranked its faces and endings, and with D3 chose the arrangement, and but for magnetic metals and some other magnets set the film's thinning and inner displacements and each slab's far face, which DFT holds as they are. r²SCAN+rVV10 in our DFT code (PAW, 480 eV, dipole correction) relaxed up to 6 Å on each side of the interface, and the same atoms of each slab alone, for up to three pairs of endings. The values are those of the pair with the highest work of separation less the cost of its two cuts, which is the potential's less what the bare slabs gain in DFT.", "check_against_measurements": {"summary": "The works were compared with published values for 30 pairs. The 6 pairs of solid elements, whose values rest on estimated surface energies, were 0.27 J/m² off (root mean square), but the 24 of a metal on a carbide, nitride or boride, mostly measured as liquid drops and then raised by 28% (the median by which the solid metals' calculated surface energies exceed their liquids' measured surface tensions), were 1.3 J/m² too high on average, and their differences hardly beat predicting none (1.15 against 1.26 J/m²). The work functions of 41 faces, nearly all of elements, were 0.31 eV off, and 0.11 eV too low on average. Works between other compounds, and the distance, are unchecked. About a fifth of the library was added after this comparison: most of its magnets, ordered alloys and semimetals, every crystal of over 24 atoms, and those with Pr, Nd or a noble gas.", "properties": {"work of separation": {"bar": "missed, with an error in a change of 1.18 J/m², against a bar of 0.45 and 1.44 for predicting no change", "least_change_taken_as_resolved": "1.45 J/m²"}, "contact potential": {"bar": "missed, with an error in a change of 0.41 eV, against a bar of 0.30 and 0.82 for predicting no change", "least_change_taken_as_resolved": "0.45 eV"}}}, "known_limit": "Where our DFT code holds a lanthanide's 4f shell in the core, it uses pslibrary's PAW files with an added f projector. That projector was set by agreement with VASP, so a repeat in VASP isn't wholly independent.", "warnings": ["V₃Ge is taken to have no magnetic order, and so has no spin here, whether or not r²SCAN would give it a moment.", "The 4f electrons of Tm are held in the core, as for a trivalent atom, by pslibrary's PAW files with an added f projector that was set by agreement with VASP.", "Nothing tests how far the two crystals would react in time, or whether this interface could be grown. Other faces, endings or oxygen contents can give very different values."], "substrate": {"formula": "TmMg", "space_group": "Pm-3m", "lattice_lengths_A": [3.736, 3.736, 3.736], "face": "(100)", "cells_in_the_ending": 1, "outer_planes_before_relaxing": "Tm, Mg at 1.9 Å", "on_the_relaxed_bare_face": "each element's outermost atom lies at a depth of 0.0 Å for Tm and 1.8 Å for Mg", "bare_work_function_eV": 3.15}, "film": {"formula": "V3Ge", "space_group": "Pm-3n", "lattice_lengths_A": [4.73, 4.73, 4.73], "face": "(100)", "cells_in_the_ending": 1, "outer_planes_before_relaxing": "V₂Ge, V at 1.2 Å, V₂Ge at 2.4 Å", "on_the_relaxed_bare_face": "each element's outermost atom lies at a depth of 0.0 Å for Ge and 0.2 Å for V", "note": "The lattice lengths are the unstrained crystal's, and the bare levels the strained film's.", "bare_work_function_eV": 4.25}, "fit": "5 cells of V₃Ge(100) on 8 of TmMg(100), with [02-1] along [011], in 111.7 Å² and 164 atoms; the film is strained by −0.1% and −0.1% in the plane and +0.2% along its normal", "values": {"work_of_separation_J_per_m2": 2.96, "shortest_distance_across_A": 2.72, "contact_potential_eV": 1.1}, "standard_errors": {"contact_potential_eV": 0.25, "shortest_distance_across_A": 0.05}, "definitions": {"work_of_separation_J_per_m2": "The energy to part the interface into two relaxed slabs, with the film still strained.", "shortest_distance_across_A": "The shortest distance between an atom of the substrate and one of the film.", "contact_potential_eV": "The film's work function less the substrate's, on the bare faces that join.", "standard_errors": "Rough allowances for tied endings, a field in a slab, charge in r²SCAN's bands or a semimetal's gap on the k-mesh. They aren't statistical, and leave out the method's own error."}, "search": ["the learned potential PET-MAD, with D3's dispersion, relaxed 32 placings of 4 pairs of endings, and has a work of separation of 2.94 J/m² for this one", "TmMg ends, before relaxing and in one cell of its face, in Tm, Mg at 1.9 Å", "V₃Ge ends, before relaxing and in one cell of its face, in V₂Ge, V at 1.2 Å, V₂Ge at 2.4 Å", "the potential has no spin, and was given Y in place of Tm"], "other_endings": ["in the same DFT with V₃Ge ending in V, V₂Ge at 1.2 Å, V at 2.4 Å, which ranks 0.02 J/m² behind: contact potential +0.60 eV and work of separation 2.97 J/m², with a bare work function of 3.74 eV for V₃Ge and V–Tm nearest across (its joined cell's furthest atom, of V, moved 0.95 Å)", "in the same DFT with TmMg ending in Mg, Tm at 1.9 Å and V₃Ge ending in V, V₂Ge at 1.2 Å, V at 2.4 Å, which ranks 0.87 J/m² behind: contact potential +0.19 eV and work of separation 2.13 J/m², with a bare work function of 3.55 eV for TmMg, a bare work function of 3.74 eV for V₃Ge and Ge–Mg nearest across (its joined cell's furthest atom, of Tm, moved 1.05 Å)", "another pair of endings ties with the first, in this ranking or in the potential's alone, so its values could have come first"], "bonding": "shortest distance across 2.72 Å (V–Tm, the film's atom first); contacts within 1.17 times their covalent radii and 0.7 Å of both atoms' shortest: V–Tm 21.5 per nm² at 2.72–3.52 Å, Ge–Tm 10.7 per nm² at 2.84–3.28 Å", "structure": {"cell_A": [[7.472, 7.472, 0.0], [-7.472, 7.472, 0.0], [0.0, 0.0, 40.32]], "symbols": "Mg Tm Mg Tm Mg Tm Mg Tm Mg Tm Mg Tm Mg Tm Mg Tm Mg Tm Mg Tm Mg Tm Mg Tm Mg Tm Mg Tm Mg Tm Mg Tm Mg Tm Mg Tm Mg Tm Mg Tm Mg Tm Mg Tm Mg Tm Mg Tm Mg Tm Mg Tm Mg Tm Mg Tm Mg Tm Mg Tm Mg Tm Mg Tm V V V Ge V V V Ge V V V Ge V V V Ge V V V Ge V V V Ge V V V Ge V V V Ge V V V Ge V V V Ge V V V Ge V V V Ge V V V Ge V V V Ge V V V Ge V V V Ge V V V Ge V V V Ge V V V Ge V V V Ge V V V Ge V V V Ge V V V Ge V V V Ge V V V Ge", "substrate_atoms": 64, "positions_from_the_learned_potential_A": [[-1.87, 5.6, 6.89], [3.73, 11.21, 8.89], [-1.87, 5.6, 10.84], [3.74, 11.21, 12.75], [-1.87, 5.6, 14.62], [3.71, 11.22, 16.54], [-1.8, 5.67, 18.36], [-3.29, 3.87, 20.38], [-1.87, 9.34, 6.89], [-3.74, 7.47, 8.89], [-1.87, 9.34, 10.84], [-3.74, 7.47, 12.75], [-1.87, 9.34, 14.62], [-3.71, 7.47, 16.57], [-1.88, 9.36, 18.86], [-4.45, 7.93, 20.99], [1.87, 1.87, 6.89], [7.47, 7.47, 8.89], [-5.6, 9.34, 10.84], [0.0, 0.0, 12.75], [1.87, 1.87, 14.62], [0.03, 14.9, 16.55], [-5.57, 9.31, 18.36], [7.14, 7.26, 20.32], [1.87, 5.6, 6.89], [-0.0, 3.74, 8.89], [1.87, 5.6, 10.84], [-0.0, 3.74, 12.75], [1.87, 5.6, 14.62], [0.01, 3.76, 16.53], [1.86, 5.63, 18.54], [0.16, 3.34, 20.4], [1.87, 9.34, 6.89], [-0.0, 7.47, 8.89], [1.87, 9.34, 10.84], [-0.0, 7.47, 12.75], [1.87, 9.34, 14.62], [0.0, 7.52, 16.55], [1.83, 9.36, 18.43], [-0.37, 6.87, 20.97], [-5.6, 5.6, 6.89], [-0.0, 11.21, 8.89], [-5.6, 5.6, 10.84], [-0.0, 11.21, 12.75], [1.87, 13.08, 14.62], [-0.02, 11.23, 16.6], [-5.51, 5.61, 18.64], [0.67, 10.91, 21.0], [5.6, 5.6, 6.89], [3.73, 3.74, 8.89], [-1.87, 13.08, 10.84], [3.74, 3.74, 12.75], [5.6, 5.6, 14.62], [-3.75, 11.17, 16.54], [5.48, 5.54, 18.38], [4.0, 4.38, 20.98], [-1.87, 1.87, 6.89], [3.73, 7.47, 8.89], [-1.87, 1.87, 10.84], [3.74, 7.47, 12.75], [5.6, 9.34, 14.62], [3.71, 7.46, 16.53], [5.62, 9.32, 18.31], [3.61, 7.85, 20.43], [4.04, 4.93, 33.43], [2.22, 3.04, 32.28], [-3.11, 9.8, 32.27], [1.8, 5.68, 32.48], [4.04, 4.93, 31.3], [1.42, 4.55, 30.02], [0.68, 2.32, 30.02], [-4.18, 10.16, 29.95], [4.04, 4.93, 28.82], [2.16, 3.06, 27.66], [-3.05, 9.78, 27.66], [1.8, 5.67, 27.66], [4.04, 4.93, 26.48], [1.42, 4.56, 25.28], [0.67, 2.31, 25.25], [-4.18, 10.15, 25.37], [4.0, 4.92, 24.04], [2.22, 3.03, 23.04], [-3.05, 9.75, 23.1], [1.8, 5.67, 22.81], [1.05, 10.91, 33.43], [-0.77, 9.02, 32.28], [1.38, 8.31, 32.27], [-1.19, 11.66, 32.48], [1.05, 10.91, 31.3], [-1.57, 10.53, 30.02], [-2.31, 8.3, 30.02], [0.3, 8.67, 29.95], [1.05, 10.91, 28.82], [-0.83, 9.04, 27.66], [1.44, 8.29, 27.66], [-1.19, 11.66, 27.67], [1.06, 10.92, 26.47], [-1.57, 10.53, 25.34], [-2.3, 8.3, 25.34], [0.31, 8.67, 25.36], [1.02, 10.92, 24.04], [-0.78, 9.06, 23.05], [1.33, 8.33, 23.01], [-1.24, 11.69, 23.02], [-4.93, 7.92, 33.43], [0.73, 13.51, 32.28], [-4.6, 5.32, 32.27], [0.3, 1.19, 32.48], [-4.93, 7.92, 31.3], [7.4, 7.54, 30.02], [-0.82, 12.78, 30.02], [-5.68, 5.68, 29.95], [-4.93, 7.92, 28.82], [0.67, 13.53, 27.65], [-4.55, 5.3, 27.65], [0.3, 1.19, 27.64], [-4.93, 7.91, 26.47], [-0.05, 0.09, 25.24], [-0.8, 12.79, 25.33], [-5.66, 5.68, 25.33], [-4.89, 7.91, 24.03], [0.71, 13.53, 23.03], [-4.65, 5.3, 22.91], [0.36, 1.22, 22.83], [-0.45, 6.43, 33.43], [-2.26, 4.54, 32.28], [-0.12, 3.82, 32.27], [-2.69, 7.17, 32.48], [-0.44, 6.43, 31.3], [-3.06, 6.05, 30.02], [-3.81, 3.81, 30.02], [-1.19, 4.18, 29.95], [-0.44, 6.42, 28.82], [-2.32, 4.55, 27.65], [-0.06, 3.8, 27.65], [-2.69, 7.17, 27.67], [-0.44, 6.42, 26.48], [-3.07, 6.03, 25.33], [3.65, 11.26, 25.25], [-1.21, 4.18, 25.37], [-0.4, 6.42, 24.05], [-2.34, 4.59, 23.1], [-0.06, 3.88, 23.14], [-2.62, 7.14, 23.03], [-1.94, 1.95, 33.43], [3.72, 7.53, 32.28], [5.86, 6.81, 32.27], [3.29, 10.16, 32.48], [-1.94, 1.94, 31.3], [2.92, 9.04, 30.02], [2.17, 6.8, 30.02], [4.79, 7.17, 29.95], [-1.94, 1.94, 28.82], [3.66, 7.55, 27.65], [5.92, 6.8, 27.65], [3.3, 10.16, 27.65], [-1.94, 1.94, 26.43], [2.92, 9.05, 25.27], [2.17, 6.8, 25.29], [4.82, 7.17, 25.37], [-1.94, 1.96, 23.86], [3.61, 7.48, 23.19], [5.87, 6.79, 23.03], [3.21, 10.13, 22.86]], "relaxed_positions_A": [[-1.87, 5.6, 6.89], [3.73, 11.21, 8.89], [-1.87, 5.6, 10.84], [3.74, 11.21, 12.75], [-1.87, 5.6, 14.62], [3.69, 11.23, 16.45], [-1.81, 5.67, 18.22], [-3.38, 3.86, 20.12], [-1.87, 9.34, 6.89], [-3.74, 7.47, 8.89], [-1.87, 9.34, 10.84], [-3.74, 7.47, 12.75], [-1.87, 9.34, 14.62], [-3.7, 7.46, 16.49], [-1.87, 9.35, 18.76], [-4.47, 7.88, 20.78], [1.87, 1.87, 6.89], [7.47, 7.47, 8.89], [-5.6, 9.34, 10.84], [0.0, 0.0, 12.75], [1.87, 1.87, 14.62], [0.03, 14.92, 16.45], [-5.57, 9.32, 18.21], [7.12, 7.35, 20.1], [1.87, 5.6, 6.89], [-0.0, 3.74, 8.89], [1.87, 5.6, 10.84], [0.0, 3.74, 12.75], [1.87, 5.6, 14.62], [0.01, 3.78, 16.43], [1.85, 5.61, 18.38], [0.09, 3.27, 20.21], [1.87, 9.34, 6.89], [-0.0, 7.47, 8.89], [1.87, 9.34, 10.84], [0.0, 7.47, 12.75], [1.87, 9.34, 14.62], [0.01, 7.51, 16.44], [1.82, 9.36, 18.24], [-0.34, 6.69, 20.83], [-5.6, 5.6, 6.89], [-0.0, 11.21, 8.89], [-5.6, 5.6, 10.84], [0.0, 11.21, 12.75], [1.87, 13.08, 14.62], [-0.03, 11.23, 16.49], [-5.6, 5.61, 18.43], [0.69, 10.88, 20.77], [5.6, 5.6, 6.89], [3.73, 3.74, 8.89], [-1.87, 13.08, 10.84], [3.74, 3.74, 12.75], [5.6, 5.6, 14.62], [-3.74, 11.18, 16.45], [5.55, 5.51, 18.25], [4.0, 4.51, 20.82], [-1.87, 1.87, 6.89], [3.73, 7.47, 8.89], [-1.87, 1.87, 10.84], [3.74, 7.47, 12.75], [5.6, 9.34, 14.62], [3.73, 7.42, 16.45], [5.6, 9.35, 18.11], [3.66, 7.93, 20.21], [4.08, 4.89, 33.17], [2.27, 3.0, 32.02], [-3.06, 9.76, 32.02], [1.84, 5.64, 32.23], [4.08, 4.89, 31.04], [1.46, 4.51, 29.76], [0.72, 2.28, 29.76], [-4.14, 10.12, 29.69], [4.08, 4.89, 28.56], [2.21, 3.03, 27.39], [-3.02, 9.73, 27.4], [1.84, 5.64, 27.4], [4.09, 4.88, 26.23], [1.46, 4.52, 25.04], [0.72, 2.26, 25.0], [-4.14, 10.11, 25.08], [4.05, 4.87, 23.79], [2.29, 2.98, 22.76], [-3.03, 9.71, 22.79], [1.84, 5.63, 22.63], [1.09, 10.87, 33.17], [-0.72, 8.98, 32.02], [1.42, 8.27, 32.02], [-1.15, 11.61, 32.23], [1.09, 10.87, 31.04], [-1.52, 10.49, 29.76], [-2.27, 8.26, 29.76], [0.34, 8.62, 29.69], [1.09, 10.87, 28.56], [-0.77, 9.01, 27.4], [1.47, 8.25, 27.4], [-1.14, 11.61, 27.41], [1.1, 10.88, 26.21], [-1.53, 10.51, 25.06], [-2.26, 8.24, 25.06], [0.35, 8.64, 25.09], [1.05, 10.89, 23.75], [-0.73, 9.01, 22.77], [1.37, 8.3, 22.74], [-1.21, 11.63, 22.74], [-4.89, 7.88, 33.17], [0.77, 13.47, 32.02], [-4.56, 5.28, 32.02], [0.34, 1.15, 32.23], [-4.88, 7.88, 31.04], [7.44, 7.5, 29.76], [-0.77, 12.74, 29.76], [-5.63, 5.64, 29.69], [-4.88, 7.88, 28.56], [0.73, 13.5, 27.38], [-4.52, 5.25, 27.38], [0.34, 1.15, 27.38], [-4.89, 7.87, 26.21], [-0.02, 0.03, 24.98], [-0.76, 12.72, 25.05], [-5.63, 5.64, 25.04], [-4.84, 7.85, 23.75], [0.74, 13.45, 22.73], [-4.53, 5.29, 22.72], [0.41, 1.15, 22.61], [-0.41, 6.39, 33.17], [-2.22, 4.5, 32.02], [-0.08, 3.78, 32.02], [-2.64, 7.13, 32.23], [-0.4, 6.38, 31.04], [-3.02, 6.01, 29.76], [-3.76, 3.77, 29.76], [-1.15, 4.14, 29.69], [-0.4, 6.38, 28.56], [-2.26, 4.52, 27.38], [-0.04, 3.75, 27.39], [-2.65, 7.13, 27.41], [-0.41, 6.39, 26.23], [-3.03, 6.02, 25.05], [3.7, 11.24, 24.98], [-1.17, 4.14, 25.08], [-0.37, 6.4, 23.8], [-2.21, 4.56, 22.75], [0.02, 3.81, 22.88], [-2.58, 7.11, 22.75], [-1.9, 1.9, 33.17], [3.76, 7.49, 32.02], [5.9, 6.77, 32.02], [3.33, 10.12, 32.23], [-1.9, 1.9, 31.04], [2.96, 8.99, 29.76], [2.21, 6.76, 29.76], [4.83, 7.13, 29.69], [-1.89, 1.9, 28.56], [3.72, 7.52, 27.39], [5.95, 6.75, 27.38], [3.34, 10.12, 27.38], [-1.9, 1.9, 26.17], [2.96, 9.01, 25.0], [2.22, 6.75, 25.04], [4.86, 7.13, 25.08], [-1.9, 1.89, 23.55], [3.64, 7.46, 22.89], [5.89, 6.71, 22.73], [3.28, 10.12, 22.61]], "largest_force_eV_per_A": 0.071}, "run_times": ["structure search with the learned potential PET-MAD and D3 (164 atoms): 546 s on 16 vCPUs (AMD EPYC).", "r²SCAN+rVV10 relaxation of a slab in our DFT code, 8 runs (64 to 164 atoms): 108 to 2,424 s each on 16 vCPUs (Intel Xeon).", "r²SCAN+rVV10 single point of a slab in our DFT code, 3 runs (164 atoms): 258 to 716 s each on 60 vCPUs (AMD EPYC, Intel Xeon).", "r²SCAN+rVV10 single point of a slab in our DFT code, 4 runs (64 to 100 atoms): 138 to 302 s each on 16 vCPUs (Intel Xeon)."]}